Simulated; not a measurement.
{"film": "amorphous In–Ga–Zn oxide (In:Ga:Zn = 5:1:3)", "defect": "one N in place of an O", "series": "N atoms in place of O in amorphous In–Ga–Zn oxide (In:Ga:Zn = 5:1:3), from site to site", "method": "Plane-wave PAW DFT in our DFT code, at the one k-point (¼, ¼, ¼) and at the film's own fixed lattice. r²SCAN found the structures, with the middle of a smooth cutoff at 330 eV in the searches and then at 540 eV. HSE06, DD-PBE0 and HISS are single points at those structures, at 510 eV. DD-PBE0 has 1/ε∞ = 0.255 of exact exchange, by the film's calculated ε∞, and HISS is a double range-separated hybrid. An even number of electrons was relaxed without spin, and then tested for a lower magnetic state in r²SCAN, but not in the hybrids. \"HSE06, relaxed\" is no single point, but has each structure converged again in HSE06. At each charge DFT relaxed starting structures about the site. Where a first round of those gave a form of the wanted sort, with an even number of electrons, a learned potential proposed more. The lowest form of that sort was taken, which needn't be the lowest in the cell. Where hops were searched, it then settled, step by step, into any lower minimum that it reaches with its charge kept, either over less than 0.2 eV or, if that minimum is no hop away, by a way no higher than its lowest hop. The film wasn't annealed about it. At −1 it's the ion N³⁻ at the chosen O's site, or within 2.5 Å of it. At 0 that N has one hole, and at +1 it's bonded to a neighbouring O, wherever the two then lie. A lone N with two holes, or one that is bonded to several O, wasn't searched. A single hole counts as trapped if two atoms have at least 0.45 of its spin in r²SCAN, by Hirshfeld's moments. r²SCAN tends to spread a hole, and to distort the film too little about it. It may find none where a hybrid would, and the hybrids' single points may bind one too weakly. That, or a missed form, would make the correlation energy U too low. A formation energy has the Fermi level at the same method's conduction edge, counts N from ½N₂ and O from ½O₂ at rest, and has Kumagai and Oba's correction for a charge's images. A level (q/q′) is the Fermi level at which those charges' lowest forms tie. Unless they say otherwise, levels are counted from the same method's conduction edge in the perfect cell, with its atoms at rest, so a positive one is in the band. The valence edge is that cell's highest filled level, and a level under it means that the holes would rather be in the band. Two charges' forms may lie at different places, and what is calculated from both then includes the energy of that move. The edges are from a 2×2×2 mesh through Γ. Electrons that spread over more than a quarter of the atoms are the band's, and give no value. Atoms' charges and spins, lengths and harmonic wavenumbers are r²SCAN's, the last with all but the defect's own atoms held. A free energy adds the ideal gases, those atoms' modes and an O₂'s spin states, less the chosen O's three modes for each O of the film that those atoms include or replace, and no other change in the film's vibrations or edges. To see whether the glass itself had relaxed, each of r²SCAN's forms was undone and relaxed, which can miss a gain. A form one hop away wasn't, and may include one. It's the end of a hop that was recorded, and others may end lower. In, Ga and Zn count as bonded to O, F or N within 2.65, 2.35 and 2.5 Å, and to Cl within 0.35 more. Two anions are bonded within 2.1 Å, or 2.3 with Cl. A metal's count of O leaves out an added O₂. Its bond to O is broken or made if it passes that length by 0.15 Å on both sides. Coordinates are in Å from the middle of the defect's anions, or from the O that has most of a lone hole, as are a form's distances to the chosen site and to other forms. The film's change leaves out any atom that is added or taken out, with its bonds.", "film's_making": "The film is modelled by 6 cubic, periodic and stoichiometric cells of 168 atoms, with no surface and no hydrogen of their own. A learned potential cooled each from a melt, at 10 K/ps from 1,900 to 700 K, at no pressure. 2 more of this film's cells were dropped for beginning to crystallise. r²SCAN relaxed the cells to zero pressure, though a cube keeps a shear stress of about 1 GPa, and aged them: it put a vacancy (neutral, and +2) or a proton at each O, or a hydride beside each metal atom, relaxed, undid that and relaxed again, and kept any form that was over 0.04 eV lower with no O–O or metal–metal bond. A wider search can still find lower ones. A sputtered or ALD film isn't made so, and its structure may differ.", "known_errors": "At 30 sites of ten such defects in three compositions, r²SCAN's search was repeated with up to twice the starts and other random shakes. Of their 55 forms, 51 kept their energy within 0.05 eV. The other four differed by 0.3 to 0.5 eV (20 to 35% of r²SCAN's mean gap), two each way, so a search can miss a lower form. In cells four times as large, relaxed again in r²SCAN at the lower cutoff and with no new search, 55 formation energies moved by 0.13 eV, and 39 levels by 0.12 (root mean squares; both about 9% of that gap). Those of charged added O, of two holes and of two trapped electrons moved by up to 0.5. At the same structures, 16 r²SCAN levels differed in VASP by 0.04 eV, and 47 formation energies by 0.08 (root mean squares; 3 and 6% of that gap). From each method's conduction edge, 27 two-electron levels of added O, and of N, F or Cl in an O's place, lay on average 0.60 eV higher in r²SCAN than in the RPA with G₀W₀'s edge, and 0.42 higher in HSE06 (20 and 14% of G₀W₀'s gap). DD-PBE0's and HISS's differed from the RPA's by 2 and 4% of it (root mean squares).", "lab_check": "No energy or level of this defect in an amorphous film was compared with a measurement, so those and their trends with composition are unchecked. In crystals, the enthalpies of making Zn₃N₂, GaN and InN from their metals' oxides and N₂, with O₂ given off, were compared with measured ones, at 298 K and with r²SCAN's harmonic modes. HSE06's were 8% too low (0.39 eV for each N; a root mean square), which misses our bar of 0.2 eV, DD-PBE0's 8%, r²SCAN's 6% and HISS's 3%. HSE06's changes between metals were off by 22% of the measured changes, within our bar of 50%. In crystalline ZnO, the (0/−1) level's depth under the conduction edge was compared with a measured optical threshold. HSE06's was 45% too shallow (0.95 eV), which misses our bar of 0.3 eV, r²SCAN's 72%, DD-PBE0's 30% and HISS's 27%, though a threshold can overstate a level's depth. There HSE06 puts most of the neutral form's hole on N, as is observed. The level's change between oxides is unchecked. HSE06's gap of amorphous InGaZnO₄ is 21% under measured ones, and DD-PBE0's and HISS's are 8 to 9% over.", "cell": {"atoms": "In40 Ga8 Zn24 O96", "side_Å": 12.97, "film's_density_g/cm³": 6.31}, "site": "cell 5, site 89 (In2Zn2), an O that was chosen at random, apart from its cell's others", "that_O_in_the_perfect_film": {"its_metals_(and_how_many_O_each_has)": "Zn at 1.91 Å (4 O), Zn at 1.98 Å (4 O), In at 2.16 Å (5 O), In at 2.23 Å (6 O)", "Bader_charge_e": -1.29, "electron's_potential_energy_over_the_mean_at_O_eV": -0.59, "atoms_within_3.5_Å_of_it_xyz": "O 0.00 0.00 0.00; Zn -0.09 1.68 -0.90; Zn -0.98 -1.50 -0.85; In -0.49 -0.15 2.10; In 1.82 -1.28 0.22; O 0.17 -2.70 0.24; O 1.48 -0.94 2.38; O 1.93 1.62 1.77; O -2.17 -1.47 1.80; O -1.93 1.44 2.15; O 3.20 0.25 -0.42; O 0.06 1.52 -2.86; O -1.75 2.68 -0.66; O 1.52 2.79 -0.95; Ga 2.73 1.95 0.17; O -0.62 -2.12 -2.68"}, "cell's_gap_eV": {"r²SCAN": 0.99, "HSE06": 2.06, "DD-PBE0": 2.79, "HISS": 2.96, "HSE06, relaxed": 2.12}, "calculated_static_permittivity_in_the_correction": 14.3, "charges": [{"charge": "+1", "starting_structures": "42, of which 2 shared their charge with a band, or had no bond to hold it", "it_is": "N bonded to an O", "bonds": ["O–N at 1.534 Å"], "its_anions": [{"atom": "O", "its_metals_(and_how_many_O_each_has)": "In at 2.04 Å (5 O), Ga at 2.16 Å (5 O), Zn at 2.43 Å (4 O)", "Bader_charge_e": -0.89}, {"atom": "N", "its_metals_(and_how_many_O_each_has)": "Zn at 1.91 Å (4 O), Zn at 1.99 Å (3 O), In at 2.18 Å (4 O)", "Bader_charge_e": -0.88}], "from_the_chosen_site_Å": 0.81, "film's_change": {"furthest_move": "O by 1.84 Å", "move_over_0.5_Å": "2 O", "bonds_broken": "1 Ga–O and 2 Zn–O", "bonds_made": "1 Ga–O and 1 Zn–O"}, "atoms_within_3.5_Å_xyz": "O 0.74 -0.02 -0.21; N -0.74 0.02 0.21; Zn -0.91 1.70 -0.69; In 1.19 -1.84 0.58; Zn -1.66 -1.55 -0.60; In -1.15 -0.35 2.32; Ga 2.04 1.64 0.27; O 0.80 2.64 -0.74; O 1.52 1.38 2.01; O -0.59 -2.92 0.50; O 0.84 -1.23 2.65; O -0.77 1.40 -2.68; Zn 2.33 -0.64 -2.21; O 1.84 -2.34 -1.49; O 3.30 0.54 -0.67", "its_own_atoms'_wavenumbers_cm⁻¹": [744, 648, 565, 510, 302, 281], "formation_energy_eV": {"r²SCAN": 5.27, "HSE06": 5.44, "DD-PBE0": 5.78, "HISS": 6.07, "HSE06, relaxed": 5.51}, "of_which_the_images'_correction_in_r²SCAN_eV": 0.09, "to_add_for_a_free_energy_eV": {"against": "1 bar of N₂ and 0.2 bar of O₂", "100 °C": -0.05}}, {"charge": "0", "starting_structures": "7, of which 1 shared their charge with a band, or had no bond to hold it", "its_anions": [{"atom": "N", "its_metals_(and_how_many_O_each_has)": "Zn at 1.92 Å (3 O), Zn at 1.95 Å (3 O), In at 2.15 Å (4 O), In at 2.18 Å (5 O)", "Bader_charge_e": -1.33, "spin": 0.39}], "atoms_with_at_least_0.1_of_the_hole's_spin": [{"atom": "N", "its_metals_(and_how_many_O_each_has)": "Zn at 1.92 Å (3 O), Zn at 1.95 Å (3 O), In at 2.15 Å (4 O), In at 2.18 Å (5 O)", "Bader_charge_e": -1.33, "spin": 0.39, "is_the_defect's_own_atom": true}, {"atom": "O", "its_metals_(and_how_many_O_each_has)": "Zn at 1.98 Å (3 O), In at 2.24 Å (6 O), In at 2.27 Å (5 O), In at 2.36 Å (5 O)", "Bader_charge_e": -1.16, "spin": 0.3, "from_the_first_Å": 2.6, "is_the_defect's_own_atom": false}], "from_the_chosen_site_Å": 0.07, "film's_change": {"furthest_move": "Zn by 0.14 Å"}, "atoms_within_3.5_Å_xyz": "N 0.00 0.00 0.00; Zn -0.13 1.62 -1.02; Zn -1.05 -1.37 -0.91; In -0.53 -0.15 2.07; In 1.82 -1.17 0.20; O 0.05 -2.59 0.19; O 1.49 -0.91 2.39; O 1.94 1.68 1.73; O -2.26 -1.44 1.82; O -2.01 1.45 2.15; O -1.76 2.69 -0.70; O 3.25 0.33 -0.48; O 1.47 2.80 -1.00; Ga 2.71 2.00 0.12; O 0.02 1.60 -2.97; O -0.67 -2.06 -2.72", "formation_energy_eV": {"r²SCAN": 4.68, "HSE06": 4.93, "DD-PBE0": 4.96, "HISS": 5.25, "HSE06, relaxed": 4.95}}, {"charge": "−1", "starting_structures": "25", "it_is": "a nitride ion", "its_anions": [{"atom": "N", "its_metals_(and_how_many_O_each_has)": "Zn at 1.87 Å (3 O), Zn at 1.93 Å (3 O), In at 2.11 Å (4 O), In at 2.15 Å (5 O)", "Bader_charge_e": -1.51}], "from_the_chosen_site_Å": 0.04, "film's_change": {"furthest_move": "O by 0.14 Å"}, "atoms_within_3.5_Å_xyz": "N 0.00 0.00 0.00; Zn -0.11 1.64 -0.90; Zn -1.00 -1.40 -0.87; In -0.52 -0.15 2.04; In 1.75 -1.24 0.18; O 0.12 -2.80 0.19; O 1.50 -0.95 2.41; O 2.04 1.65 1.78; O -2.25 -1.49 1.83; O 3.25 0.27 -0.45; O -1.78 2.71 -0.67; O 0.00 1.58 -2.92; O -2.06 1.41 2.18; O 1.51 2.80 -0.98; Ga 2.72 1.95 0.13; O -0.65 -2.11 -2.70", "its_own_atoms'_wavenumbers_cm⁻¹": [711, 553, 473], "highest_filled_Kohn–Sham_level,_where_it's_over_the_valence_edge_and_lies_at_the_defect,_from_the_conduction_edge_eV": {"HSE06": -1.64, "DD-PBE0": -2.36, "HISS": -2.44, "HSE06, relaxed": -1.73}, "formation_energy_eV": {"r²SCAN": 3.98, "HSE06": 3.77, "DD-PBE0": 3.47, "HISS": 3.57, "HSE06, relaxed": 3.74}, "of_which_the_images'_correction_in_r²SCAN_eV": 0.12, "to_add_for_a_free_energy_eV": {"against": "1 bar of N₂ and 0.2 bar of O₂", "100 °C": -0.05}}], "between_the_charges'_forms_in_r²SCAN_Å": {"+1 and 0": 0.8, "+1 and −1": 0.8, "0 and −1": 0.1}, "levels_from_the_conduction_edge_eV": {"(+1/−1)": {"r²SCAN": -0.65, "HSE06": -0.83, "DD-PBE0": -1.15, "HISS": -1.25, "HSE06, relaxed": -0.89}, "(+1/0)": {"r²SCAN": -0.59, "HSE06": -0.51, "DD-PBE0": -0.82, "HISS": -0.82, "HSE06, relaxed": -0.57}, "(0/−1)": {"r²SCAN": -0.71, "HSE06": -1.16, "DD-PBE0": -1.49, "HISS": -1.68, "HSE06, relaxed": -1.2}}, "those_levels_over_the_valence_edge_eV": {"(+1/−1)": {"r²SCAN": 0.34, "HSE06": 1.22, "DD-PBE0": 1.64, "HISS": 1.71, "HSE06, relaxed": 1.23}, "(+1/0)": {"r²SCAN": 0.4, "HSE06": 1.55, "DD-PBE0": 1.98, "HISS": 2.14, "HSE06, relaxed": 1.55}, "(0/−1)": {"r²SCAN": 0.28, "HSE06": 0.9, "DD-PBE0": 1.3, "HISS": 1.28, "HSE06, relaxed": 0.91}}, "correlation_energy_U,_the_second_electron's_level_less_the_first's_eV": {"r²SCAN": -0.12, "HSE06": -0.65, "DD-PBE0": -0.67, "HISS": -0.85, "HSE06, relaxed": -0.64}, "stablest_of_these_charges_at_the_conduction_edge,_before_any_hop": {"r²SCAN": "−1", "HSE06": "−1", "DD-PBE0": "−1", "HISS": "−1", "HSE06, relaxed": "−1"}, "those_methods_agree_on_it": true, "formation_energy_of_this_site's_bare_vacancy,_before_any_settling_elsewhere,_by_charge_eV": {"+2": {"r²SCAN": 2.82, "HSE06": 3.11, "DD-PBE0": 3.78, "HISS": 4.31, "HSE06, relaxed": 3.23}, "0": {"r²SCAN": 3.96, "HSE06": 3.77, "DD-PBE0": 3.8, "HISS": 4.27}}, "energy_of_filling_it_from_½N₂,_with_electrons_at_the_conduction_edge_eV": {"from charge 0 to −1": {"r²SCAN": 0.02, "HSE06": 0.0, "DD-PBE0": -0.33, "HISS": -0.69}, "from charge +2 to −1": {"r²SCAN": 1.16, "HSE06": 0.66, "DD-PBE0": -0.31, "HISS": -0.73, "HSE06, relaxed": 0.51}}, "note_on_the_runs": "A run of rough relaxations has up to four, with the time of all and the steps of the longest.", "run_times": ["rough r²SCAN relaxations of a search, in our DFT code, 35 runs (168 atoms): 75 to 1,000 s each on 4 vCPUs (AMD EPYC, Intel Xeon).", "relaxations with a learned potential, and not DFT, 2 runs (168 atoms): 5 to 7 s each on one shared H100.", "r²SCAN relaxation and single point, in our DFT code, 4 runs (168 atoms): 267 to 559 s each on 8 vCPUs (AMD EPYC, AMD EPYC 9755).", "single points in HSE06, DD-PBE0, HISS, with the search for lower states, in our DFT code, 3 runs (168 atoms): 42 to 136 s each on one H100.", "HSE06 relaxation and single point, in our DFT code, 3 runs (168 atoms): 23 to 63 s each on one H100.", "r²SCAN force constants by finite differences, in our DFT code, 3 runs (168 atoms): 283 to 595 s each on 8 vCPUs (AMD EPYC, AMD EPYC 9755).", "the molecule N₂ in each method, with its modes, in our DFT code (2 atoms): 208 s on 8 vCPUs (AMD EPYC 9755).", "the molecule O₂ in each method, in our DFT code (2 atoms): 43 s on one H200.", "rough r²SCAN relaxations of a search, in our DFT code (168 atoms): 63 s on 8 vCPUs (AMD EPYC).", "single points in HSE06, DD-PBE0, HISS, with the search for lower states, in our DFT code (168 atoms): 54 s on one H200.", "HSE06 relaxation and single point, in our DFT code (168 atoms): 24 s on one H200.", "single points in r²SCAN, HSE06, DD-PBE0, HISS, with the search for lower states, in our DFT code (168 atoms): 136 s on one H200.", "single points in HSE06, with the search for lower states, in our DFT code (168 atoms): 36 s on one H200."]}